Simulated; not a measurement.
{"formula": "Cd3TeS2", "space_group": "Fdd2", "property": "band gap", "method": {"name": "HSE06, without phonons or spin–orbit coupling, but for the values that name the coupling", "program": "dft", "known_error": "In our tests on 150 semiconductors to which it gave 1 to 4 eV, HSE06 missed the measured gap by 0.3 eV on average, and was up to about 1 eV too narrow in ionic ones."}, "notes": ["The change that spin–orbit coupling makes to the gap is from HSE06 made self-consistent with it.", "In our tests on 16 gaps under 4 eV, HSE06 with the coupling was 0.2 eV narrower than measured on average, and it can be 1 eV narrower in an ionic crystal."], "structure": {"cell": {"a": 8.579, "b": 25.74, "c": 12.114}, "sites": [["Cd", "16b", 0.0005, 0.2406, 0], ["Cd", "16b", 0.0184, 0.4186, 0.5164], ["Cd", "16b", 0.0182, 0.0783, 0.511], ["Te", "16b", 0.0017, 0.3295, 0.1331], ["S", "8a", 0, 0, 0.1355], ["S", "8a", 0, 0, 0.6361], ["S", "16b", 0.0006, 0.164, 0.1334]], "relaxed_in": "r²SCAN+rVV10", "starting_structure": "a calculated one from the Alexandria database"}, "values": {"band_gap_eV": 1.67, "gap_type": "direct", "valence_top_at": "Γ", "conduction_bottom_at": "Γ", "least_direct_gap_eV": 1.67, "band_gap_with_spin_orbit_eV": 1.56, "least_direct_gap_with_spin_orbit_eV": 1.56}, "ground_state": {"method": "r²SCAN+rVV10", "program": "dft", "energy_above_hull_meV_per_atom": 23, "band_gap_eV": 1.18, "band_gap_with_spin_orbit_eV": 1.08, "magnetic_order": "none"}, "run_times": {"this_property": ["HSE06 single point with band energies (24 atoms, 32 k-points, bands at 1 k-point): 1.8 min on 32 vCPUs (AMD EPYC).", "HSE06 single point (24 atoms, 9 k-points): 34 s on 16 vCPUs (AMD EPYC).", "HSE06+SOC single point (24 atoms, 9 k-points): 2.6 min on 32 vCPUs (AMD EPYC).", "Together these used 2.5 vCPU-hours."]}}